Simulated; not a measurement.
{"formula": "LaPd6Ge4", "space_group": "P-6m2", "property": "relaxed structure and formation energy", "method": {"name": "r²SCAN", "program": "dft", "known_error": "On alloys and other crystals with few anions or none in our tests, it missed measured formation enthalpies by 0.05 eV per atom and volumes by 1.5% on average. Its competing phases and elements may have used any of our builds. Put on one zero, their energies agreed within 0.13 meV per atom in nine of ten, but about one magnetic run in fifty ended in another state."}, "notes": ["A learned potential took the relaxation's first steps, and DFT finished it. No distortion of lower symmetry was looked for, except any that an order of spins or orbitals brings, so the crystal may be unstable against one.", "The hull is built from a list of measured and predicted phases of these elements, in the same method. Most of those were relaxed by a learned potential and then loosely by DFT, which in a few left the potential's cell as it was.", "In our tests the cohesive energies of 22 transition metals missed by 0.4 eV per atom on average, and a compound carries its elements' errors in proportion.", "The states at the Fermi level are averaged over about 0.1 eV.", "A label such as Pd1 counts that element's sites, in the structure's order.", "The formation energy is relative to double hcp La, fcc Pd (ferromagnetic in r²SCAN, unlike the real metal; the moments lower that metal by about 10 meV per Pd atom) and diamond Ge.", "Our list of phases has no other structure of this formula, so none was compared."], "values": {"formation_energy_eV_per_atom": -0.68, "energy_above_hull_meV_per_atom": 7, "cohesive_energy_eV_per_atom": 4.68, "band_gap_eV": 0.0, "states_at_fermi_level_per_eV_per_atom": 0.49, "unenhanced_sommerfeld_coefficient_mJ_per_K2_per_mol_of_atoms": 1.16, "density_g_per_cm3": 9.6, "volume_Å3_per_atom": 16.8, "magnetic_order": "none", "dimensions_of_bonding": 3, "is_polar": false, "nearest_neighbours_Å": {"Pd–Ge": 2.49, "La–Ge": 3.18}, "neighbours": {"La": "6 Ge at 3.18 Å, 12 Pd (6 at 3.24 and 6 at 3.66 Å) and 2 La at 4.04 Å", "Pd1": "5 Ge (1 at 2.54 and 4 at 2.64 Å), 6 Pd (2 at 2.87 and 4 at 3.01 Å) and 2 La at 3.66 Å", "Pd2": "4 Ge (2 at 2.49 and 2 at 2.62 Å), 6 Pd (2 at 2.89 and 4 at 3.01 Å) and 2 La at 3.24 Å", "Ge1": "9 Pd (3 at 2.54 and 6 at 2.62 Å) [tricapped trigonal prism]", "Ge2": "6 Pd (2 at 2.49 and 4 at 2.64 Å), 2 Ge at 3.01 Å and 2 La at 3.18 Å"}, "lowest_mixture_of_other_formulas": [{"formula": "Pd2Ge", "space_group": "P-62m", "share_of_atoms": 0.545, "formation_energy_eV_per_atom": -0.522, "structure_is_from": "the Materials Project"}, {"formula": "LaPd2Ge2", "space_group": "I4/mmm", "share_of_atoms": 0.455, "formation_energy_eV_per_atom": -0.886, "structure_is_from": "the Materials Project"}], "energy_above_that_mixture_meV_per_atom": 7}, "structure": {"cell": {"a": 7.271, "c": 4.036}, "sites": [["La", "1a", 0, 0, 0], ["Pd", "3j", 0.5351, 0.4649, 0], ["Pd", "3k", 0.2009, 0.7991, 0.5], ["Ge", "1c", "1/3", "2/3", 0], ["Ge", "3k", 0.8048, 0.1952, 0.5]], "relaxed_in": "r²SCAN", "before_relaxation": {"source": "a calculated one from the Alexandria database", "space_group": "P-6m2", "cell": {"a": 7.322, "c": 4.066}, "sites": [["La", "1a", 0, 0, 0], ["Pd", "3j", 0.5354, 0.4646, 0], ["Pd", "3k", 0.2008, 0.7992, 0.5], ["Ge", "1c", "1/3", "2/3", 0], ["Ge", "3k", 0.8047, 0.1953, 0.5]]}}, "notes_on_the_results": {"notes": ["The relaxed crystal is itself among the listed phases, one from Alexandria.", "No lower state came from starting with parallel spins."]}, "run_times": {"relaxation_and_ground_state": ["The learned potential PET-MAD, first guess at the structure, which DFT may not use (11 atoms): 18 s on 4 vCPUs (AMD EPYC).", "r²SCAN single point, 5 runs (11 atoms): from 14 s (225 k-points, light settings) to 32 s (588 k-points) on 4 vCPUs (AMD EPYC), summing to 1.9 min.", "r²SCAN relaxation (11 atoms, 225 k-points, 5 steps): 37 s on 4 vCPUs (AMD EPYC).", "r²SCAN single point with band energies (11 atoms, 360 k-points, bands at 120 k-points): 20 s on 16 vCPUs (AMD EPYC).", "Together these used 16 vCPU-minutes."]}}